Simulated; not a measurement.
{"formula": "Nb2Co2Pt", "space_group": "P4/mbm", "property": "Bader charges", "method": {"name": "r²SCAN, with Bader's analysis of the density", "program": "our DFT code", "known_error": "In our tests on over 100 crystals, our DFT code's and VASP's mean charges of an element differed by 0.01 e in the median, and by about 0.3 e at most, in perchlorates, where our DFT code's match a calculation with all the electrons."}, "notes": ["A Bader charge is not an oxidation state: in a salt it's usually smaller, and in an alloy it also counts how the atoms share the space.", "Our own script averages the atoms' charges, and gives any maximum of the density on a bond between two like atoms of a non-metal or metalloid to those atoms.", "Electrons between the atoms, as in an electride, count as an atom's unless the density has a maximum there.", "The values leave out spin–orbit coupling.", "The remaining notes are on the crystal's structure and ground state.", "r²SCAN puts the magnetic metals Cr, Fe and Co too low in energy beside many of their compounds, so one that has been made can seem unstable, most of all where that element is among its competing phases.", "r²SCAN can give a metal moments that are too large, or that the real one lacks, and can choose the wrong order."], "values": {"mean_charges_e": {"Nb": 1.28, "Co": -0.73, "Pt": -1.1}, "mean_basin_volumes_Å3": {"Nb": 12.7, "Co": 12.8, "Pt": 19.9}}, "structure": {"cell": {"a": 6.866, "c": 3}, "sites": [["Nb", "4g", 0.1726, 0.6726, 0], ["Co", "4h", 0.3713, 0.8713, 0.5], ["Pt", "2b", 0, 0, 0.5]], "relaxed_in": "r²SCAN", "starting_structure": "a calculated one from the Open Quantum Materials Database"}, "ground_state": {"method": "r²SCAN", "program": "our DFT code", "energy_above_hull_meV_per_atom": 21, "magnetic_order": "antiferromagnetic"}, "run_times": {"this_property": ["Our DFT code, r²SCAN single point with Bader charges (10 atoms, 600 k-points, spin-polarised): 45 s on 16 vCPUs (AMD EPYC)."]}}